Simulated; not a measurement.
{"formula": "Ca4Zr3TaN8", "space_group": "R-3m", "property": "optical response and colour of a metal", "method": {"name": "r²SCAN", "program": "dft", "known_error": "In our tests on 21 metals, its reflectance near 633 nm missed the measured one by 4 percentage points in the median, but by 19 to 28 in copper, TiN and AuAl₂, and in an earlier test by 38 in VN."}, "notes": ["The spectrum is that of independent particles, without local fields or spin–orbit coupling. The free electrons' damping isn't calculated, but taken as 0.1 eV. The transitions between bands are smeared by 0.1 eV, and their lifetimes, which would smooth peaks and dips, are left out.", "A reflectance is a flat surface's at normal incidence, and the colour is that of its mirror reflection in daylight. They and ε are means over polarisations. The film is free-standing and has that mean ε, and the sunlight is AM1.5G. The sphere is far smaller than the wavelength, and a value for a range is a mean over photon energy.", "The lowest plasmon is taken as the first energy at which ε₁ rises through zero with an ε₂ under 2, or under 5 if that zero is sharp. The strongest peak of energy loss can lie far higher."], "values": {"unscreened_plasma_energy_of_free_electrons_eV": 3.43, "least_unscreened_plasma_energy_over_polarisations_eV": 3.37, "polarisation_of_plasmon_and_onset": "none, as they are those of the mean ε", "lowest_plasmon_eV": 1.25, "interband_onset_eV": null, "width_of_clear_window_above_plasmon_eV": 1.17, "reflectance_percent": {"450 nm": 31, "550 nm": 23, "633 nm": 17, "650 nm": 16}, "permittivity_at_633_nm": {"ε1": 5.9, "ε2": 0.18}, "interband_ε2": {"0.5 eV": 1.9, "0.75 eV": 0.47, "1 eV": 0.19, "1.25 eV": 0.1, "1.5 eV": 0.07, "2 eV": 0.03, "3 eV": 7.6, "5 eV": 3.0}, "colour_CIELAB": {"L*": 55, "a*": -3, "b*": -13, "C*": 13}, "sunlight_absorbed_by_an_opaque_piece_percent": 67, "daylight_through_a_10_nm_film_percent": 82, "width_of_hyperbolic_range_eV": 0.0, "absorption_of_a_small_sphere_in_water_um2_per_um3": {"400 to 700 nm": 3.7, "700 to 1350 nm": 16}, "mean_interband_ε2_from_800_to_2500_nm": 0.37}, "structure": {"cell": {"a": 6.541, "c": 16.719}, "sites": [["Ca", "3a", 0, 0, 0], ["Ca", "9e", 0.5, 0, 0], ["Zr", "9d", 0.5, 0, 0.5], ["Ta", "3b", 0, 0, 0.5], ["N", "6c", 0, 0, 0.2383], ["N", "18h", 0.1609, 0.8391, 0.5709]], "relaxed_in": "r²SCAN", "starting_structure": "a calculated one from the Alexandria database"}, "ground_state": {"method": "r²SCAN", "program": "dft", "energy_above_hull_meV_per_atom": 0, "magnetic_order": "none"}, "notes_on_the_results": {"notes": ["The free electrons' plasma energy is 3.43 eV (3.5 across c and 3.4 along c). With the transitions between bands, the lowest plasmon lies at 1.25 eV, where the mean ε₁ rises through zero and ε₂, with the free electrons' part, is 0.70. By axis, the lowest plasmons are: 1.23 eV across c and 1.29 eV along c.", "Up to 8 eV, the mean ε₂ of the transitions between bands has a local peak of 8.3 at 3.2 eV. It is already over 1 at 0.3 eV, the lowest energy that is looked at, so no onset is given. But it falls under 1 higher up. Counting only energies below 5 eV, it stays there longest from 0.60 eV, and that stretch ends at 2.42 eV. It stays under 1 from the plasmon up to 2.42 eV, which is a clear window of 1.17 eV.", "At 633 nm, depending on the polarisation, it reflects 19% across c and 14% along c, a contrast of 4 points by the unrounded values.", "Between 0.5 and 5 eV, a small sphere of it in water absorbs with its most prominent peak at 1.05 eV, where its cross-section for each volume is 92 μm² per μm³ and ε is −3.7 + 1.1i for the polarisation that absorbs most. The sphere's plasmon needs ε₁ near −3.5 and a small ε₂.", "From 1.23 eV to 1.28 eV, ε₁ is negative for one polarisation and positive for another. But to count as hyperbolic it has to be larger in size than ε₂ in both, and no such range is 0.05 eV wide. Within that stretch it comes nearest at 1.26 eV, where ε is 0.44 + 0.68i across c and −0.35 + 0.67i along c.", "The remaining notes are on the crystal's structure and ground state.", "The ground state's Fermi level lies about 0.9 eV above a gap of about 0.7 eV, with 1 electron between them for every 16 atoms."]}, "run_times": {"this_property": ["r²SCAN single point with independent-particle optics (16 atoms, 7×7×7 k-mesh, 173 bands, k·p interpolation between the k-points): 2.2 min on 4 vCPUs (AMD EPYC)."]}}